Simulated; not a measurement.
{"formula": "HoAsO4", "space_group": "I4_1/amd", "property": "Seebeck coefficient against doping and temperature", "of": {"carriers": "holes"}, "method": {"name": "Boltzmann equation at a constant relaxation time, on HSE06's bands without spin–orbit coupling, as our own script fitted them to its levels and r²SCAN's", "program": "Our DFT code and BoltzTraP2 26.3.1", "known_error": "In our only tests with gaps over 1 eV in r²SCAN, on three oxides and TiCoSb, whose gaps reach 2.2 eV, it fell short of all 14 measured coefficients, typically by a third. Those tests were with spin–orbit coupling."}, "notes": ["BoltzTraP2 interpolated the bands from 128 k-points that symmetry leaves distinct, and misses further points near the edges by about 2 meV.", "Each mass is that of one parabolic band with as many holes and the same conductivity or Seebeck coefficient.", "The values without an axis are for grains of all orientations side by side.", "While one sign of carrier conducts, the coefficient depends on how the relaxation time changes with energy, and not on its length. The second set of values has scattering in proportion to the density of states, which in doped crystals missed measurements by more, nearly always falling short, and sometimes had the wrong sign.", "Doping only moves the Fermi level in the static crystal's bands, which is crude at 10²¹ per cm³. Phonon drag and polarons are left out, and whether the crystal can be so doped or so heated isn't calculated.", "The remaining notes are on the crystal's structure and ground state.", "Ho is calculated as trivalent, with its 4f electrons held in the core, so their moment and levels are left out. Its PAW file is pslibrary's, regenerated with an added f projector that was set by agreement with VASP.", "The gap in r²SCAN is usually too narrow, but the 4f levels that are left out, above all Pr's and Tb's, can really lie inside a wide gap, and make the real one narrower still."], "caution": "Some of these results are doubtful; see the notes after them.", "structure": {"origin_choice": 2, "cell": {"a": 7.027, "c": 6.264}, "sites": [["Ho", "4a", 0, 0.75, 0.125], ["As", "4b", 0, 0.25, 0.375], ["O", "16h", 0, 0.068, 0.1995]], "relaxed_in": "r²SCAN", "starting_structure": "a calculated one from the Materials Project"}, "values": {"net_doping_per_cm3": [1e+18, 1e+19, 1e+20, 1e+21], "seebeck_coefficient_microvolt_per_K": {"300 K": [747, 549, 354, 177], "600 K": [838, 640, 442, 247], "900 K": [874, 676, 477, 279]}, "seebeck_coefficient_with_scattering_by_density_of_states_microvolt_per_K": {"300 K": [655, 458, 265, 118], "600 K": [775, 577, 380, 197], "900 K": [830, 632, 434, 241]}, "seebeck_coefficient_by_axis_microvolt_per_K": {"a": {"300 K": [737, 539, 344, 168], "600 K": [827, 628, 430, 236], "900 K": [864, 666, 468, 270]}, "c": {"300 K": [791, 593, 396, 210], "600 K": [874, 675, 477, 278], "900 K": [898, 700, 501, 301]}}, "conductivity_over_relaxation_time_1e18_per_ohm_m_s": {"300 K": [0.0097, 0.097, 0.97, 9.8], "600 K": [0.0095, 0.095, 0.95, 9.4], "900 K": [0.0086, 0.086, 0.86, 8.5]}, "conductivity_over_relaxation_time_by_axis_1e18_per_ohm_m_s": {"a": {"300 K": [0.012, 0.12, 1.2, 12], "600 K": [0.011, 0.11, 1.1, 10], "900 K": [0.0093, 0.093, 0.92, 9.0]}, "c": {"300 K": [0.0051, 0.051, 0.53, 6.2], "600 K": [0.007, 0.07, 0.7, 7.4], "900 K": [0.0073, 0.073, 0.73, 7.4]}}, "fermi_level_below_the_valence_band_top_eV": {"300 K": [-0.15, -0.09, -0.03, 0.05], "600 K": [-0.37, -0.25, -0.13, 0.0], "900 K": [-0.6, -0.43, -0.25, -0.06]}, "conductivity_mass_in_electron_masses": {"300 K": [2.9, 2.9, 2.9, 2.9], "600 K": [3.0, 3.0, 3.0, 3.0], "900 K": [3.3, 3.3, 3.3, 3.3]}, "seebeck_mass_in_electron_masses": {"300 K": [7.1, 7.1, 7.2, 7.9], "600 K": [7.2, 7.2, 7.2, 7.2], "900 K": [6.3, 6.3, 6.3, 6.2]}, "highest_power_factor_over_relaxation_time_1e10_W_per_m_K2_s": {"300 K": 31, "600 K": 57, "900 K": 66}, "doping_at_that_power_factor_per_cm3": {"300 K": 1e+21, "600 K": 1e+21, "900 K": 1e+21}, "seebeck_coefficient_at_that_power_factor_microvolt_per_K": {"300 K": 177, "600 K": 247, "900 K": 279}, "gap_of_these_bands_eV": 6.07}, "ground_state": {"method": "r²SCAN", "program": "our DFT code", "energy_above_hull_meV_per_atom": 0, "magnetic_order_without_4f_moments": "none"}, "notes_on_the_results": {"notes": ["The bands are r²SCAN's, corrected by a fit to HSE06's own levels at 57 k-points. Near the edges the fit misses a point that is left out of it by about 4 meV, on average.", "The bands have a gap of 6.07 eV, against a gap of 4.82 eV in r²SCAN. The 4f electrons of Ho are held in the core. That leaves out their moments, which would scatter the carriers, and their levels, which may lie in the gap and trap them.", "Within 0.3 eV of their top, the valence bands have maxima at Γ (one valley) and at a point near k = (0, 0, 0.4) (2 valleys, shared by 2 bands, 0.09 eV lower). Here k is in the reciprocal axes of the conventional cell. Valleys with a barrier of under 15 meV between them count as one.", "These bands leave out spin–orbit coupling, which our DFT code can't give with the PAW files that we made to hold 4f in the core. It would change the coefficient wherever it splits or moves a band's edge. In VASP's r²SCAN, the bands have a gap of 4.75 eV with it, and a gap of 4.75 eV without.", "The highest power factor is sought among the dopings of 10¹⁷ to 10²¹ per cm³ that give the coefficient the carriers' own sign, and leave the Fermi level within 0.5 eV of the gap. At 300, 600 and 900 K it is still rising at one of those limits.", "The remaining notes are on the crystal's structure and ground state.", "Only estimates put some other structures of this formula higher, so one may still be lower. They rest partly on a stored DFT result in our DFT code's r²SCAN+rVV10, shifted by a fit to the scale of our DFT code's r²SCAN, and partly on a structure that a learned potential relaxed, and DFT didn't."]}, "run_times": {"this_property": ["Our DFT code, r²SCAN single point with band energies, 5 runs (12 atoms, 4×4×4 k-mesh): from 5 s (bands at 16 k-points) to 30 s (bands at 96 k-points) on 4 vCPUs, summing to 59 s.", "Gaussian-process model of a hybrid's correction to the bands, 3 runs: 1 s each on 4 vCPUs (AMD EPYC), summing to 3 s.", "Our DFT code, HSE06 single point with band energies, 2 runs (12 atoms, 32 k-points, light settings): 1.8 min (bands at 20 k-points) and 2.2 min (bands at 28 k-points) on 16 vCPUs (Intel Xeon).", "BoltzTraP2, band interpolation and Boltzmann transport (12 atoms, 11 bands, 128 irreducible k-points): 4 s on 4 vCPUs (AMD EPYC).", "BoltzTraP2, band interpolation and search for valleys (12 atoms, 11 bands, 128 irreducible k-points): 2 s on 4 vCPUs (AMD EPYC).", "Together these used 70 vCPU-minutes."]}}